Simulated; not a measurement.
{"film": "Ti5Si3", "face": "Ti₅Si₃(0001)", "precursor": "TiCpCl3", "co_reactants": ["SiH3Cl"], "abbreviations": {"CpH": "cyclopentadiene, C5H6", "Cp": "cyclopentadienyl, C5H5"}, "about": "A calculated cycle of thermal atomic layer deposition (ALD), in growth on one face of the film itself, so it says nothing of nucleation on another material. Its values are calculated, and use a measurement only where they say so. The precursor and the process may never have been tried, and volatility wasn't calculated. * marks an adsorbed species, (g) a gas and (s) a solid. Formulas show which atoms are joined, and no multiple bonds.", "caveat": "In rev-vdW-DF2's tests of this slab with Cl, CO and an adatom, a finer k-mesh than the energies' moved an energy of adsorption by up to 0.005 eV (0.2%), and more held layers by 0.08 eV (3.8%), where the percentages are of those energies' mean size. The moments lie in the slab's held underside, and the calculated crystal has none. They vary by a few μB a cell with the method and the k-mesh, at little cost in energy. r²SCAN+rVV10 would make the clean slab a stronger magnet, and 10 meV an atom lower than without spin, but that state isn't used.", "series": ["Thermal ALD on Ti₅Si₃(0001) with SiH3Cl, in which the metal's precursor changes", "Thermal ALD on Ti₅Si₃(0001) from TiCpCl3, in which the co-reactant changes", "Thermal ALD from TiCpCl3 and SiH3Cl, in which the film or its face changes"], "conditions": "TiCpCl3 at 10 Pa for 2 s, then SiH3Cl at 100 Pa for 10 s, each followed by 5 s in vacuum.", "method": {"slab": "The slab was cut from the crystal at rev-vdW-DF2's lattice (a = 7.444, c = 5.105 Å), and is 7.7 Å thick, with its lowest 53% of atoms held and Si and Ti outermost. In rev-vdW-DF2 it had the lowest surface energy of 13 endings of 3 low-index faces that aren't polar, each in its smallest cell, at chemical potentials midway between those of the film's equilibria with its two neighbouring solids. It's a magnet in rev-vdW-DF2, with up to 0.3 μB on an atom, and the learned potentials that proposed its structures take no spin.", "dft": "Plane-wave PAW DFT in our DFT code. Each adsorbed fragment and each step was calculated alone on a slab about 11 to 14 Å wide. Learned potentials proposed poses and paths, and rev-vdW-DF2 gave the structures and the adsorbates' harmonic vibrations. r²SCAN+rVV10, optB88-vdW and RPBE are single points on those. optB88-vdW is close kin to rev-vdW-DF2, so their agreement shows little. RPBE has no dispersion, and can leave a molecule unbound on those structures, which acts as a false barrier to its landing, so its kinetics means little for bulky precursors. r²SCAN+rVV10 would make this slab a magnet, so for states with a moment it ran without spin, and rev-vdW-DF2's change with spin was added. ", "network": "The steps were listed by rule: the loss of each ligand, the scissions of small fragments, chosen transfers of H and of ligands, and the ways to volatile products. A step outside that list may be faster. A metal complex or silane that any of our cycles doses is taken only in the pose in which it lands, even where a step makes it on the face. Some have a form that is lower by 0.2 to about 2 eV, so such a step can be far too slow. A larger ligand breaks down only by the one or two routes that a rough search with the learned potential PET-MAD found easiest, and takes H in one order. That choice matters: for one Ru precursor, adding other cycles' carbon fragments cut the growth 7 to 600 times, and the precursor's own deposition thousands of times.", "rates": "Harmonic transition-state theory, on the adsorbates' own modes less a saddle's lowest, with those under 50 cm⁻¹ raised to that, and ideal gases with their full entropy. There's no tunnelling, and equivalent paths count once. Diffusion and a molecule's landing in its adsorbed state are assumed to have no barrier. An atom joins or leaves a solid, with no barrier, as a bare adatom. On a flat face a lone one usually lies well above the solid, so the last ligand may leave more easily at a real step or island. A metal atom can also do so with one of the face's O, as at a kink, and in a further run with one halogen. Either can give etching, which may or may not be real. Where DFT's layers of a compound film's own elements, or of Al or Zn, gather into islands, atoms also pass straight between those and the solids, which can speed etching as well as growth, though a step's values are a lone adatom's. Other atoms first have to leave theirs.", "simulation": "Our own mean-field rate equations, with 15 sites a nm² and nothing fitted to measurements, ran from the clean face for up to 100 cycles. Residues can go on building up for thousands, so even a growth that isn't marked as still changing may later fall, or stop. By-products never return, one with a metal, Si or B but no C or H leaves no faster than its vapour pressure in that functional allows (where it isn't also a reactant, and the calculated solids and 100 Pa of O2 can make it up; RPBE's is often many powers of ten above the others', and can give false etching), and the face keeps its structure. In a cycle, residues stay on top and block the face, and a solid that their chemical potentials favour is only noted. The precursor was also run by itself, on the steps that all its cycles on this face share, and once more with its metal's carbides, nitrides, oxides and phosphides free to grow and one atomic layer of the film within reach. Any carbon of its own can also become graphite, with no barrier, in a third such run, and in no other. In those three its own O, and its N except on a nitride, are crowded as its other fragments are. No other solid has a surface of its own, so the model can miss the growth of an oxide that ends a real window. The cycles ended sooner only where they repeated exactly, or were very slow to integrate. Any others are marked as still changing if their deposit varied by over 5% plus 0.005 atoms a nm² in the last 30, unless they swing. A swing's mean can depend on the time steps. The metal and each calculated compound of the film's two elements can grow, with no barrier to nucleation or to mixing, though a bare metal atom reaches a compound only through its pure solid, and one atomic layer of the earlier film can react in each cycle, or in the whole of a reactant's run by itself. Many windows rest on that depth. Si or B that nothing takes up stays adsorbed, so its dose limits itself by assumption. Bare foreign adatoms that are under 1e-20 a site name no solid, unless the face also holds islands of them, or bare carbon chains.", "crowding": "A fragment's binding weakens as in DFT's layers of it, or of one with the same two or more atoms other than H, and steeply beyond the densest, which a small cell can make too sharp for a large ligand. Any other, and NH3, is raised by the layer's spreading pressure times its van der Waals footprint, and if it's volatile by at most its binding. Any attraction in DFT's layers is left out, unless single atoms gather into islands. A gas with a calculated vapour pressure counts as volatile above 1e-4 Pa, a sharp switch that can itself start or stop the growth. Only this cycle's own layers lend their curves, so another cycle on this face may crowd the same fragment differently. A molecule that may lie on top of the layer takes almost no room, so one that evaporates slowly can pile up past a layer. A metal complex's saddle is raised as its reactants are, and any other by the mean of its two sides. There are no hydrogen bonds between unlike species, so NH3 and H2O are hindered too much. In 5678 of our rev-vdW-DF2 calculations of a fragment or a saddle in a layer of another, made after this rule was chosen, the mean rise was 0.52 eV, and 0.80 eV by this rule, whose mean error was 0.50 eV (77% of the rises' mean size). 40% of those layers were of O, CO, Cl or F, and 75% on pure metals. A full layer can jam, since a step's products need their whole size in it, which can give a false lack of growth. Growth can be very sensitive to those sizes: making one residue 7% smaller cut one cycle's a hundredfold, and giving fragments that differ only in H their own sizes, in place of one, moved some onsets by over 200 K, in several functionals alike. The model also assumes that H crowds only H, that bare metal atoms crowd only each other, that a co-reactant's own O, N, halogen, Si, B, Al or Zn species crowd only each other (but for O beside a halide or oxide precursor), and that all the rest crowd each other. In DFT's layers those groups do crowd each other. The assumption stands in for a real layer's defects and for reactions on top of it, so the groups' amounts can add up to more than a real face holds. One further run has a single group. Where a layer was calculated in two cells, and its lone fragment binds more strongly in the wider one than in the narrower, that gain is left out, as is any smaller repulsion."}, "checks_against_measurements": ["This model missed our pass mark against published processes (70% of each outcome right, and temperatures within 50 K, better than guessing their median and 75% in order). So did an earlier version, whose cases guided its changes. It ran at its own doses, on flat faces, and is fitted to no case, but wasn't built blind to any. Growth counted, self-limited or not, at any temperature that the paper tried, unless one foreign solid stayed favoured. The figures are rev-vdW-DF2's. Its new cases are too few for a pass. Of 6 processes that grew the metal, it grew it in 3, but all of those are just old cases with one more dose. In 6 that grew an oxide or a nitride, it grew no metal, but nothing else either. For 7 precursors, its temperatures of decomposition were a mean 219 K from the published ones (42% of the absolute temperature; +162 K with its sign), or 120 K (23%; +40 K) if their carbon can become graphite, against 85 K for guessing their median. Many of the published ones are only upper bounds, and one is disputed. On the old cases, which are no test of the changes, it grew the metal in 19 of the 24 that did (RPBE in 4, and rev-vdW-DF2 in 2 if every adsorbate crowds every other), and wrongly in 3 of the 11 that didn't. It was off by 78 K (16%; +58 K) in 18 lowest reported temperatures of growth, against 47 K for guessing, and by 267 K (50%; +255 K) in 8 of decomposition, or 126 K (24%; +37 K) with graphite, against 86 K. Temperatures outside 50 to 650 °C count as those ends, and without graphite 9 of the 15 precursors didn't decompose below 650 °C. Most of the processes that grew the metal burn the ligands of Ru, Rh or Ir, and none confirms the model's growth from a chloride, or of a silicide or an aluminide.", "The model also missed our pass mark on published processes for Co, Cu, Ni, Pt, W and four nitrides, with no silicide or aluminide among them. They were listed beforehand, but the model was then changed after runs on closely related cycles, and a few weren't calculated. In rev-vdW-DF2 it grew the metal in 13 of 15 that did (7 if every adsorbate crowds every other, and 4 in RPBE), though two of those were only a Cu precursor's own decomposition. The count stayed at 13 until more of nitrogen's steps were added, which made it 14, but that came after these results had been seen, so the gain is no test. It grew the metal in just 2 of 12 more that had been set aside as poorer tests. It grew a conducting nitride in 2 of 10 that did, and only from 450 °C. Of 28 that gave an oxide, another nitride or nothing, it wrongly grew the conductor in 11 (4 with that crowding), and nothing in 14. With O₂ or O₃ as the only co-reactant, all 12 processes of Co, Cu, Ni and W really gave oxides, but it gave the metal in 7. It was off by a mean 122 K (23% of the absolute temperature; +89 K with its sign) in 11 lowest reported temperatures of growth, most of all on the nitrides, against 79 K for guessing their median. In 11 temperatures of decomposition, many only bounds and none on Cu or Ni, it was off by 264 K (51%; +264 K), or 135 K (26%; +84 K) with graphite, against 66 K. Those figures count as 650 °C the 2 that didn't grow below that, and the 7 that didn't decompose (1 with graphite).", "Against the tabulated enthalpies of 26 whole reactions of 12 precursors (halides, carbonyls and RuO₄), for each molecule of precursor, the mean absolute error was 1.57 eV (47% of the mean size) in rev-vdW-DF2, 1.59 (47%) in r²SCAN+rVV10, 1.94 (57%) in optB88-vdW and 1.76 (52%) in RPBE. Every one was too far uphill in every method, so the methods' spread doesn't show this error. VASP repeated three of them in all but RPBE, and was a further 0.05 to 0.36 eV uphill (2% to 13% of the error). In rev-vdW-DF2, 93 differences between them of over 0.3 eV (5.1 on average) were 15% off, and 95% had the right sign. So rev-vdW-DF2 missed our pass mark (0.5 eV and 15%). For 3 that burn two precursors' ligands, the mean absolute error was 5.53 eV (8.9% of the mean size) in rev-vdW-DF2, 4.46 (7.1%) in r²SCAN+rVV10, 5.67 (9.1%) in optB88-vdW and 4.88 (7.8%) in RPBE. So rev-vdW-DF2 missed our pass mark (the same).", "Against 15 barriers of small molecules on Ru, Rh, Ir and NiAl, derived from measurements (three are those of functionals that match molecular beams, one of them RPBE), the mean absolute error was 0.41 eV (46% of the mean size) in rev-vdW-DF2, 0.50 (55%) in r²SCAN+rVV10, 0.35 (39%) in optB88-vdW and 0.16 (18%) in RPBE. On average rev-vdW-DF2 put the 7 from the gas 0.56 eV (77%) too low, the 5 splittings on the surface 0.29 eV (31%) too low and the 3 recombinations 0.28 eV (22%) too high. In rev-vdW-DF2, 29 differences between them of over 0.2 eV (0.87 on average) were 58% off, and 86% had the right sign. So rev-vdW-DF2 missed our pass mark (0.2 eV and 25%, with differences under 50% off and 85% right in sign). RPBE met it. Trends between faces are barely tested. No measured case had a halogen, a precursor or a large ligand, or was on Mo or a silicide.", "Against 9 binding energies of H, O and small molecules on Ru, Rh and Ir, derived from measurements, the mean absolute error was 0.33 eV (29% of the mean size) in rev-vdW-DF2, 0.49 (43%) in r²SCAN+rVV10, 0.33 (29%) in optB88-vdW and 0.29 (25%) in RPBE. In rev-vdW-DF2, all of them were too strong. RPBE's error is mostly that of NH₃ and two alkanes, which it binds too weakly or not at all. In rev-vdW-DF2, 7 differences between them of over 0.2 eV (0.61 on average) were 25% off, and 100% had the right sign. So rev-vdW-DF2 missed our pass mark (0.2 eV and 25%, with differences under 50% off and 85% right in sign). Trends between faces are barely tested. No measured case had a halogen, a precursor or a large ligand, or was on Mo or a compound."], "this_network": {"fragments": 71, "steps": {"with a saddle": 85, "with no saddle on their lowest proposed path": 8, "with an estimated top": 9, "dropped, since a fragment of theirs falls apart by itself": 1}, "layers": 14}, "how_steps_are_given": "Each functional's list is the reaction energy and the barrier (electronic, in eV), and log10 of the rate constant per second at 200, 300 and 400 °C. All are for the bare face, and count from reactants that lie apart, so crowding changes them. A rate is the constant times each reactant's coverage, and a landing's is for one site at its dose's pressure. The bonds and the prefactor are rev-vdW-DF2's, and the prefactor goes with the electronic barrier at 300 °C. The lists of fastest steps rank only scissions, chosen transfers and desorption, and not additions or most other reverse steps, which may be faster.", "cycle": {"simulation": "rev-vdW-DF2's at 400 °C", "outcome": "no growth of Ti5Si3, with solid SiC favoured", "route": "A closed route for one unit of film, which doesn't run at any useful rate. It's pieced together from the commonest steps in any of that simulation's cycles, with a preference for taking up a co-reactant and for ordinary by-products.", "net": {"reaction": "5 TiCpCl3(g) + 21 SiH3Cl(g) → Ti5Si3(s) + 5 CpH(g) + 18 SiH2Cl2(g) + 11 H2(g)", "electronic energy, and free energy at 200, 300 and 400 °C with each gas at 1 bar, in eV": {"rev-vdW-DF2": [4.71, 0.31, -0.57, -1.44], "r²SCAN+rVV10": [5.42, 1.02, 0.14, -0.73], "optB88-vdW": [5.99, 1.59, 0.71, -0.16], "RPBE": [4.68, 0.28, -0.6, -1.47]}, "agreement": "The functionals disagree on the sign at 300 °C, where they differ by up to 1.31 eV, or 259% of its mean size.", "by_other_methods": {"about": "Enthalpy at 298 K, partly from measurement. The gases and the solid's free atoms are in each method, in Gaussians, with rev-vdW-DF2's vibrations. The atoms condense by their elements' measured enthalpies of sublimation (CRC Handbook, 2000), and a compound forms from its elements in rev-vdW-DF2. It has no spin–orbit coupling, whose lowering of a heavy atom would put deposition further downhill. No rate or simulation uses it. Against the tabulated enthalpies of 12 reductions of gaseous halides and oxides by H₂, the mean absolute error was 0.46 eV (20% of the mean size) in ωB97M-V, 0.55 (23%) in ωB97M(2) and 0.35 (15%) in CCSD(T). So ωB97M-V missed our pass mark (0.5 eV and 15%). On the 26 reactions by which the slabs' methods were checked, the mean absolute error was 0.72 eV (21% of the mean size) in ωB97M-V, 0.85 (25%) in ωB97M(2) and 0.32 (9.4%) in CCSD(T). On the 3 that burn ligands, the mean absolute error was 1.68 eV (2.7% of the mean size) in ωB97M-V, 1.68 (2.7%) in ωB97M(2) and 0.32 (2.1%) in CCSD(T) (on the 1 that gave a value). No scored case had Rh or Ir.", "enthalpy_at_25_°C_eV": {"CCSD(T)": 3.27, "ωB97M-V": 0.17, "ωB97M(2)": 3.11}}}, "doses": [{"dose": "TiCpCl3", "sum": "5 TiCpCl3(g) + 3 Si* → Ti5Si3(s) + 5 cyclo[CCCCHCH]* + 15 Cl* + 15 H*", "steps": [{"step": "TiCpCl3(g) → TiCpCl3*", "times": "5", "rev-vdW-DF2": [-2.57, 0.0, 3.7, 3.7, 3.7], "r²SCAN+rVV10": [-2.69, 0.0, 3.7, 3.7, 3.7], "optB88-vdW": [-2.6, 0.0, 3.7, 3.7, 3.7], "RPBE": [-1.03, 0.0, 3.7, 3.7, 3.7]}, {"step": "TiCpCl3* → TiCpCl2* + Cl*, with no saddle by assumption", "times": "5", "note": "Many starts of TiCpCl3* fell apart as they relaxed on the learned potential PET-MAD, so the simulation lets it split and rejoin with no saddle, beside any path that has one. DFT didn't test that.", "reaction_energy_eV": {"rev-vdW-DF2": -2.63, "r²SCAN+rVV10": -2.61, "optB88-vdW": -2.4, "RPBE": -1.79}}, {"step": "TiCpCl2* → TiCpCl* + Cl*", "times": "5", "rev-vdW-DF2": [-0.6, 0.41, 8.7, 9.4, 9.9], "r²SCAN+rVV10": [-0.71, 0.35, 9.4, 10.0, 10.4], "optB88-vdW": [-0.6, 0.37, 9.1, 9.7, 10.2], "RPBE": [-0.51, 0.35, 9.4, 10.0, 10.4], "bonds_at_the_saddle": "Ti–Cl 3.27 Å", "log10_prefactor": 13.0}, {"step": "TiCpCl* → Ti(Cp)* + Cl*", "times": "5", "rev-vdW-DF2": [-0.61, 0.44, 7.8, 8.8, 9.4], "r²SCAN+rVV10": [-0.62, 0.5, 7.1, 8.2, 9.0], "optB88-vdW": [-0.65, 0.42, 8.0, 8.9, 9.6], "RPBE": [-1.1, 0.11, 11.3, 11.7, 11.9], "bonds_at_the_saddle": "Ti–Cl 2.80 Å", "log10_prefactor": 12.6}, {"step": "Ti(Cp)* → Ti(cyclo[CCHCHCHCH])* + H*", "times": "5", "rev-vdW-DF2": [-0.74, 5.8, 6.9, 7.7], "r²SCAN+rVV10": [-0.78, 0.84, 5.1, 6.4, 7.3], "optB88-vdW": [-0.58, 0.88, 4.6, 6.0, 6.9], "RPBE": [-0.17, 1.09, 2.4, 4.2, 5.4], "bonds_at_the_saddle": "C–H 1.52 Å", "log10_prefactor": 13.7}, {"step": "Ti(cyclo[CCHCHCHCH])* → Ti* + cyclo[CCHCHCHCH]*", "times": "5", "rev-vdW-DF2": [0.32, 0.75, 4.6, 5.9, 6.9], "r²SCAN+rVV10": [0.43, 0.9, 3.0, 4.6, 5.8], "optB88-vdW": [0.36, 0.74, 4.7, 6.1, 7.1], "RPBE": [0.55, 0.95, 2.5, 4.3, 5.5], "bonds_at_the_saddle": "Ti–C 3.96 Å", "log10_prefactor": 12.6}, {"step": "cyclo[CCHCHCHCH]* → cyclo[CCCHCHCH]* + H*", "times": "5", "rev-vdW-DF2": [-1.62, 0.3, 10.9, 11.2, 11.5], "r²SCAN+rVV10": [-1.73, 0.31, 10.7, 11.1, 11.4], "optB88-vdW": [-1.61, 0.34, 10.4, 10.8, 11.1], "RPBE": [-1.49, 0.37, 10.1, 10.6, 10.9], "bonds_at_the_saddle": "C–H 1.44 Å", "log10_prefactor": 13.8}, {"step": "cyclo[CCCHCHCH]* → cyclo[CCCCHCH]* + H*", "times": "5", "rev-vdW-DF2": [-0.99, 1.29, 0.8, 2.9, 4.4], "r²SCAN+rVV10": [-1.05, 1.36, 0.0, 2.2, 3.8], "optB88-vdW": [-0.93, 1.37, -0.1, 2.2, 3.8], "RPBE": [-0.78, 1.44, -0.9, 1.5, 3.3], "bonds_at_the_saddle": "C–H 1.68 Å", "log10_prefactor": 14.2}, {"step": "Ti* → Ti(s)", "times": "5", "reaction_energy_eV": {"rev-vdW-DF2": 0.0, "r²SCAN+rVV10": -0.03, "optB88-vdW": -0.03, "RPBE": 0.03}}, {"step": "Ti(s) + Si* → TiSi(s)", "times": "5", "reaction_energy_eV": {"rev-vdW-DF2": -1.29, "r²SCAN+rVV10": -1.45, "optB88-vdW": -1.22, "RPBE": -1.39}}, {"step": "5/2 TiSi(s) → 1/2 Ti5Si3(s) + Si*", "times": "2", "reaction_energy_eV": {"rev-vdW-DF2": 0.51, "r²SCAN+rVV10": 0.6, "optB88-vdW": 0.47, "RPBE": 0.6}}]}, {"dose": "SiH3Cl", "sum": "5 cyclo[CCCCHCH]* + 21 SiH3Cl(g) + 15 Cl* + 15 H* → 5 CpH(g) + 18 SiH2Cl2(g) + 11 H2(g) + 3 Si*", "steps": [{"step": "SiH3Cl(g) → SiH3Cl*", "times": "21", "rev-vdW-DF2": [-2.65, 0.0, 5.0, 5.0, 4.9], "r²SCAN+rVV10": [-2.79, 0.0, 5.0, 5.0, 4.9], "optB88-vdW": [-2.54, 0.0, 5.0, 5.0, 4.9], "RPBE": [-1.71, 0.0, 5.0, 5.0, 4.9]}, {"step": "SiH3Cl* → SiH2Cl* + H*, with no saddle by assumption", "times": "21", "note": "Many starts of SiH3Cl* fell apart as they relaxed on the learned potential PET-MAD, so the simulation lets it split and rejoin with no saddle, beside any path that has one. DFT didn't test that.", "reaction_energy_eV": {"rev-vdW-DF2": -1.08, "r²SCAN+rVV10": -1.15, "optB88-vdW": -1.05, "RPBE": -0.99}}, {"step": "SiH2Cl* → SiHCl* + H*", "times": "3", "rev-vdW-DF2": [-0.84, 0.37, 9.3, 9.9, 10.4], "r²SCAN+rVV10": [-0.84, 0.53, 7.6, 8.6, 9.2], "optB88-vdW": [-0.83, 0.37, 9.3, 10.0, 10.4], "RPBE": [-0.76, 0.51, 7.8, 8.7, 9.4], "bonds_at_the_saddle": "Si–H 2.04 Å", "log10_prefactor": 13.2}, {"step": "SiHCl* → SiH* + Cl*", "times": "3", "note": "Its lowest proposed path only rose, with no saddle, so the barrier is a lower bound for that path.", "rev-vdW-DF2": [-1.1, 0.15, 11.4, 11.7, 11.9], "r²SCAN+rVV10": [-1.14, 0.19, 11.0, 11.3, 11.6], "optB88-vdW": [-1.07, 0.12, 11.7, 11.9, 12.1], "RPBE": [-0.89, 0.15, 11.4, 11.7, 11.9], "log10_prefactor": 13.0}, {"step": "SiH2Cl* + Cl* → SiH2Cl2*, with no saddle by assumption", "times": "18", "note": "Many starts of SiH2Cl2* fell apart as they relaxed on the learned potential PET-MAD, so the simulation lets it split and rejoin with no saddle, beside any path that has one. DFT didn't test that.", "reaction_energy_eV": {"rev-vdW-DF2": 1.69, "r²SCAN+rVV10": 1.73, "optB88-vdW": 1.67, "RPBE": 1.35}}, {"step": "SiH2Cl2* → SiH2Cl2(g)", "times": "18", "rev-vdW-DF2": [2.7, 2.7, -10.9, -6.0, -2.6], "r²SCAN+rVV10": [2.83, 2.83, -12.4, -7.3, -3.7], "optB88-vdW": [2.6, 2.6, -9.9, -5.2, -1.9], "RPBE": [1.68, 1.68, -0.1, 2.9, 5.0], "log10_prefactor": 17.7}, {"step": "SiH* → Si* + H*", "times": "3", "rev-vdW-DF2": [-0.9, 0.25, 10.6, 11.0, 11.3], "r²SCAN+rVV10": [-0.99, 0.23, 10.7, 11.1, 11.4], "optB88-vdW": [-0.88, 0.27, 10.3, 10.7, 11.1], "RPBE": [-0.83, 0.26, 10.5, 10.9, 11.2], "bonds_at_the_saddle": "Si–H 2.11 Å", "log10_prefactor": 13.2}, {"step": "cyclo[CCCCHCH]* + H* → cyclo[CCCHCHCH]*", "times": "5", "rev-vdW-DF2": [0.99, 2.27, -10.6, -6.4, -3.4], "r²SCAN+rVV10": [1.05, 2.41, -12.0, -7.6, -4.5], "optB88-vdW": [0.93, 2.3, -10.9, -6.6, -3.6], "RPBE": [0.78, 2.22, -10.0, -5.9, -3.0], "bonds_at_the_saddle": "C–H 1.68 Å", "log10_prefactor": 13.6}, {"step": "cyclo[CCCHCHCH]* + H* → cyclo[CCHCHCHCH]*", "times": "5", "rev-vdW-DF2": [1.62, 1.91, -6.7, -3.2, -0.8], "r²SCAN+rVV10": [1.73, 2.04, -8.1, -4.3, -1.7], "optB88-vdW": [1.61, 1.95, -7.1, -3.6, -1.0], "RPBE": [1.49, 1.86, -6.1, -2.7, -0.3], "bonds_at_the_saddle": "C–H 1.44 Å", "log10_prefactor": 13.6}, {"step": "cyclo[CCHCHCHCH]* + H* → (Cp)*", "times": "5", "rev-vdW-DF2": [0.9, 1.66, -4.7, -1.6, 0.6], "r²SCAN+rVV10": [1.01, 1.79, -6.0, -2.7, -0.4], "optB88-vdW": [0.83, 1.65, -4.6, -1.5, 0.7], "RPBE": [0.69, 1.54, -3.4, -0.5, 1.5], "bonds_at_the_saddle": "C–H 1.53 Å", "log10_prefactor": 13.0}, {"step": "(Cp)* + H* → CpH*", "times": "5", "rev-vdW-DF2": [1.38, 1.88, -6.7, -3.3, -0.8], "r²SCAN+rVV10": [1.42, 2.0, -8.0, -4.3, -1.7], "optB88-vdW": [1.42, 1.95, -7.5, -3.9, -1.4], "RPBE": [1.39, 1.88, -6.8, -3.3, -0.9], "bonds_at_the_saddle": "C–H 1.45 Å", "log10_prefactor": 13.3}, {"step": "CpH* → CpH(g)", "times": "5", "rev-vdW-DF2": [2.26, 2.26, -5.9, -1.8, 1.1], "r²SCAN+rVV10": [2.37, 2.37, -7.2, -2.8, 0.2], "optB88-vdW": [2.1, 2.1, -4.2, -0.4, 2.3], "RPBE": [9.9, 11.3, 12.2], "log10_prefactor": 18.1}, {"step": "2 H* → H2*", "times": "11", "rev-vdW-DF2": [2.3, 2.41, -12.1, -7.6, -4.4], "r²SCAN+rVV10": [2.49, 2.59, -14.1, -9.2, -5.8], "optB88-vdW": [2.28, 2.4, -12.1, -7.5, -4.4], "RPBE": [2.16, 2.29, -10.9, -6.5, -3.5], "bonds_at_the_saddle": "H–H 0.84 Å", "log10_prefactor": 13.6}, {"step": "H2* → H2(g)", "times": "11", "rev-vdW-DF2": [0.38, 0.38, 10.9, 11.4, 11.8], "r²SCAN+rVV10": [0.42, 0.42, 10.5, 11.1, 11.5], "optB88-vdW": [0.36, 0.36, 11.2, 11.7, 12.0], "RPBE": [0.17, 0.17, 13.0, 13.1, 13.1], "log10_prefactor": 14.8}]}]}, "competing_reactions": {"fastest_steps_of_each_reactant_and_ligand": {"TiCpCl3*": [{"step": "TiCpCl3* → TiCpCl2* + Cl*", "note": "Its top isn't a converged saddle, but is held where a learned potential's was.", "rev-vdW-DF2": [-2.63, 0.01, 12.1, 12.1, 12.1], "r²SCAN+rVV10": [-2.61, 0.01, 12.1, 12.1, 12.1], "optB88-vdW": [-2.4, 0.01, 12.2, 12.2, 12.2], "RPBE": [-1.79, 0.0, 12.3, 12.3, 12.3], "log10_prefactor": 12.2}, {"step": "TiCpCl3* → Ti(cyclo[CCHCHCHCH])Cl3* + H*", "note": "Its lowest proposed path had no saddle. Any further barrier is the height of a pose on that path over the lowest one.", "rev-vdW-DF2": [-2.32, 6.0, 7.2, 8.0], "r²SCAN+rVV10": [-2.31, 0.76, 6.2, 7.3, 8.1], "optB88-vdW": [-2.06, 6.1, 7.2, 8.1], "RPBE": [-1.33, 0.84, 5.4, 6.7, 7.6], "log10_prefactor": 14.0}, {"step": "TiCpCl3* → TiCl3* + (Cp)*", "rev-vdW-DF2": [-1.88, 1.34, -0.1, 2.3, 4.0], "r²SCAN+rVV10": [-1.84, 1.42, -0.9, 1.6, 3.4], "optB88-vdW": [-1.69, 1.3, 0.3, 2.6, 4.2], "RPBE": [-1.31, 1.49, -1.7, 1.0, 2.9], "bonds_at_the_saddle": "Ti–C 2.25 Å", "log10_prefactor": 14.0}, {"step": "TiCpCl3* → TiCpCl3(g)", "rev-vdW-DF2": [2.57, 2.57, -8.2, -3.6, -0.4], "r²SCAN+rVV10": [2.69, 2.69, -9.5, -4.7, -1.4], "optB88-vdW": [2.6, 2.6, -8.5, -3.9, -0.7], "RPBE": [1.03, 1.03, 8.1, 9.9, 11.0], "log10_prefactor": 19.0}], "SiH3Cl*": [{"step": "SiH3Cl* → SiH2Cl* + H*, with no saddle by assumption", "values": "as above"}, {"step": "SiH3Cl* → SiH3* + Cl*", "note": "Its lowest proposed path only rose, with no saddle, so the barrier is a lower bound for that path.", "rev-vdW-DF2": [-1.53, 0.03, 12.6, 12.6, 12.7], "r²SCAN+rVV10": [-1.57, 0.06, 12.2, 12.3, 12.4], "optB88-vdW": [-1.52, 0.02, 12.7, 12.8, 12.8], "RPBE": [-1.34, 0.03, 12.6, 12.7, 12.7], "log10_prefactor": 12.9}, {"step": "SiH3Cl* → SiH2Cl* + H*", "rev-vdW-DF2": [-1.08, 0.33, 9.7, 10.3, 10.6], "r²SCAN+rVV10": [-1.15, 0.37, 9.3, 10.0, 10.4], "optB88-vdW": [-1.05, 0.35, 9.5, 10.1, 10.5], "RPBE": [-0.99, 0.37, 9.3, 10.0, 10.4], "bonds_at_the_saddle": "Si–H 2.16 Å", "log10_prefactor": 13.2}, {"step": "SiH3Cl* → SiH3Cl(g)", "rev-vdW-DF2": [2.65, 2.65, -10.9, -6.1, -2.8], "r²SCAN+rVV10": [2.79, 2.79, -12.5, -7.4, -3.8], "optB88-vdW": [2.54, 2.54, -9.8, -5.2, -2.0], "RPBE": [1.71, 1.71, -0.9, 2.2, 4.3], "log10_prefactor": 17.2}], "(Cp)*": [{"step": "(Cp)* → cyclo[CCHCHCHCH]* + H*", "rev-vdW-DF2": [-0.9, 0.76, 6.1, 7.3, 8.1], "r²SCAN+rVV10": [-1.01, 0.78, 5.9, 7.1, 8.0], "optB88-vdW": [-0.83, 0.82, 5.4, 6.8, 7.7], "RPBE": [-0.69, 0.85, 5.1, 6.5, 7.4], "bonds_at_the_saddle": "C–H 1.53 Å", "log10_prefactor": 14.0}]}, "the_precursor_alone": {"about": "One dose and purge of the precursor on the clean face at 400 °C, in rev-vdW-DF2's simulation.", "gases_given_off_less_taken_up_per_nm2": {"H2(g)": 4.7, "TiCpCl3(g)": -3.9, "TiCl4(g)": 2.8, "TiCl3(g)": 0.066}, "left_on_each_nm2": {"cyclo[CCCCHCH]*": 3.8, "Ti*": 0.93}, "one_of_its_routes": "TiCpCl3(g) → 3/4 TiCl4(g) + 1/4 Ti* + cyclo[CCCCHCH]* + 3/2 H2(g)", "steps": [{"step": "TiCpCl3(g) → TiCpCl3*", "values": "as above"}, {"step": "TiCpCl3* → TiCpCl2* + Cl*, with no saddle by assumption", "values": "as above"}, {"step": "TiCpCl2* → TiCpCl* + Cl*", "values": "as above"}, {"step": "TiCpCl* → Ti(Cp)* + Cl*", "values": "as above"}, {"step": "Ti(Cp)* → Ti(cyclo[CCHCHCHCH])* + H*", "values": "as above"}, {"step": "Ti(cyclo[CCHCHCHCH])* → Ti* + cyclo[CCHCHCHCH]*", "values": "as above"}, {"step": "cyclo[CCHCHCHCH]* → cyclo[CCCHCHCH]* + H*", "values": "as above"}, {"step": "cyclo[CCCHCHCH]* → cyclo[CCCCHCH]* + H*", "values": "as above"}, {"step": "Ti* + Cl* → TiCl*", "times": "3/4", "rev-vdW-DF2": [0.4, 0.86, 4.0, 5.6, 6.7], "r²SCAN+rVV10": [0.39, 0.9, 3.6, 5.3, 6.5], "optB88-vdW": [0.36, 0.82, 4.5, 6.0, 7.1], "RPBE": [0.2, 0.74, 5.3, 6.7, 7.6], "bonds_at_the_saddle": "Ti–Cl 2.94 Å", "log10_prefactor": 13.2}, {"step": "TiCl* + Cl* → TiCl2*", "times": "3/4", "rev-vdW-DF2": [0.51, 0.85, 4.0, 5.6, 6.7], "r²SCAN+rVV10": [0.51, 0.89, 3.6, 5.3, 6.4], "optB88-vdW": [0.47, 0.8, 4.6, 6.1, 7.1], "RPBE": [0.37, 0.74, 5.2, 6.6, 7.5], "bonds_at_the_saddle": "Ti–Cl 2.83 Å", "log10_prefactor": 13.1}, {"step": "TiCl2* + Cl* → TiCl3*", "times": "3/4", "rev-vdW-DF2": [0.57, 0.94, 3.1, 4.8, 6.0], "r²SCAN+rVV10": [0.56, 0.98, 2.7, 4.5, 5.8], "optB88-vdW": [0.53, 0.9, 3.5, 5.2, 6.4], "RPBE": [0.45, 0.88, 3.7, 5.4, 6.5], "bonds_at_the_saddle": "Ti–Cl 2.91 Å", "log10_prefactor": 13.1}, {"step": "TiCl3* + Cl* → TiCl4*, with no saddle by assumption", "times": "3/4", "note": "Many starts of TiCl4* fell apart as they relaxed on the learned potential PET-MAD, so the simulation lets it split and rejoin with no saddle, beside any path that has one. DFT didn't test that.", "reaction_energy_eV": {"rev-vdW-DF2": 2.29, "r²SCAN+rVV10": 2.37, "optB88-vdW": 2.17, "RPBE": 1.97}}, {"step": "TiCl4* → TiCl4(g)", "times": "3/4", "rev-vdW-DF2": [2.75, 2.75, -11.5, -6.6, -3.2], "r²SCAN+rVV10": [2.92, 2.92, -13.4, -8.1, -4.5], "optB88-vdW": [2.77, 2.77, -11.8, -6.8, -3.4], "RPBE": [1.37, 1.37, 3.1, 5.5, 7.1], "log10_prefactor": 17.6}, {"step": "2 H* → H2*", "times": "3/2", "values": "as above"}, {"step": "H2* → H2(g)", "times": "3/2", "values": "as above"}]}, "by_thermodynamics": {"about": "Each reactant's most favourable overall reaction by itself or with the film, whatever its rate, among the calculated solids and this network's gases, by rev-vdW-DF2's free energy at 300 °C.", "TiCpCl3": {"reaction": "32/5 Ti5Si3(s) + TiCpCl3(g) → 24/5 Ti5Si4(s) + 3/2 TiCl2(s) + 5/2 TiH2(s) + 5 TiC(s)", "electronic energy, and free energy at 200, 300 and 400 °C with each gas at 1 bar, in eV": {"rev-vdW-DF2": [-9.52, -8.27, -7.92, -7.57], "r²SCAN+rVV10": [-9.93, -8.68, -8.33, -7.98], "optB88-vdW": [-10.07, -8.82, -8.47, -8.12], "RPBE": [-4.8, -3.56, -3.21, -2.85]}, "agreement": "The functionals agree on the sign at 300 °C, where they differ by up to 5.26 eV, or 75% of its mean size."}, "SiH3Cl": {"reaction": "13/5 Ti5Si3(s) + SiH3Cl(g) → 11/5 Ti5Si4(s) + 1/2 TiCl2(s) + 3/2 TiH2(s)", "electronic energy, and free energy at 200, 300 and 400 °C with each gas at 1 bar, in eV": {"rev-vdW-DF2": [-3.24, -2.09, -1.87, -1.64], "r²SCAN+rVV10": [-3.33, -2.18, -1.96, -1.73], "optB88-vdW": [-3.29, -2.14, -1.91, -1.69], "RPBE": [-1.82, -0.67, -0.45, -0.22]}, "agreement": "The functionals agree on the sign at 300 °C, where they differ by up to 1.51 eV, or 98% of its mean size."}}, "decomposition_in_the_gas": {"method": "Single points in Gaussian bases in our DFT code, on PBE0-D3(BJ) structures, for the single steps that a search with the learned potential OrbMol-v2 found likeliest. Saddles have transition-state theory's rates, and bonds that break without one a ceiling, from rejoining at every collision. The rates are for 10 Pa of the vapour in 100 Pa of N2, and are forward ones alone, so less is lost where the products rejoin. Surfaces, chains and routes of several steps aren't counted, and can be far faster. Against 5 measured rates of silanes' and aluminium alkyls' eliminations at high pressure, the rates were off by a mean factor of 18.1 in ωB97M-V, 19.8 in PBE0-D3(BJ) and 86.0 in r²SCAN-D4. As free-energy barriers, in ωB97M-V, 8 differences between them of over 0.2 eV (0.68 on average) were 29% off, and 100% had the right sign. So ωB97M-V missed our pass mark (tenfold, with differences under 50% off and 85% right in sign). No transition metal's rate was checked, nor the slowing at low pressure. These rates aren't in the simulation.", "TiCpCl3": {"fastest_at_400_°C": "TiCpCl3 → TiCl3 + Cp", "doubts": ["Some of these results are doubtful; see the notes after them."], "log10 of a ceiling on the calculated channels' forward rate per second at 200, 300 and 400 °C": {"ωB97M-V": [-12.3, -6.8, -3.0], "PBE0-D3(BJ)": [-13.6, -7.9, -3.9], "r²SCAN-D4": [-15.0, -9.1, -4.9], "ωB97M(2)": [-17.0, -10.7, -6.3], "CCSD(T)": [-16.8, -10.5, -6.1]}, "notes_on_the_results": {"doubts": ["ωB97M-V's energy of TiCpCl3 → TiCl3 + Cp is 40 kJ/mol below CCSD(T)'s 346 (both electronic), so the main value is unsure."]}}, "SiH3Cl": {"fastest_at_400_°C": "SiH3Cl → SiHCl + H2", "log10 of the calculated channels' forward rate per second at 200, 300 and 400 °C": {"ωB97M-V": [-16.1, -11.2, -7.7], "PBE0-D3(BJ)": [-14.9, -10.2, -6.9], "r²SCAN-D4": [-14.4, -9.8, -6.6], "ωB97M(2)": [-17.2, -12.1, -8.5], "CCSD(T)": [-16.5, -11.5, -8.0]}}}}, "simulated_growth": {"about": "Simulated every 25 °C. Growth is the metal's atoms a nm² in the last cycle, and counts from 0.15. It's unlimited, as in chemical vapour deposition, if it's over 30 or if a dose of the precursor by itself still deposits over a quarter as much after 200 to 1,900 s of it, on the shared steps, which lack any traps or routes that this cycle's add. That deposit may then still be changing, by tenfold or more. What one reactant deposits otherwise is named at about that share, and etching is a net loss of the metal. Such rates assume an endless supply of gas. Self-limited growth needn't be saturated, since the cycle may clear the residues that stop a reactant by itself. A window is where growth is self-limited, the metal's share of the deposit is within 9 at.% of the film's, the precursor doesn't go on depositing with its residues, and no foreign solid is named. One is named only if it's favoured at the end of every dose (in unlimited growth, of the precursor's), among the elements and the incomplete set of compounds, nearly all binary, that were calculated. The face also has to hold over one atom a nm² of each of its foreign elements, even if only in whole ligands, so a solid may be favoured within a window too. Of several, the one that gains most for each of its atoms is named, though another may be more stable. All four functionals put every checked deposition from a halide, a carbonyl or RuO4 too far uphill, by about half of its enthalpy's mean size, so a lack of growth, or etching, may be false even where they agree.", "doubt": "The precursor's carbon has no sink in the model's main runs, so any that stays shuts the face, and limits the growth by assumption. A lack of deposition by the precursor alone, or a window's upper end, is therefore no sign that it's stable. In the other limit, if its carbon can also become graphite with no barrier, which may be too easy, the precursor alone still stops up to 650 °C in rev-vdW-DF2. Other residues, or fragments that don't reach bare C, can still shut the face, so that is no sign of stability either.", "rev-vdW-DF2": {"outcomes": {"50 to 175 °C": "no growth of Ti5Si3", "200 to 650 °C": "no growth of Ti5Si3, with solid SiC favoured"}, "°C": [100, 150, 200, 250, 300, 350, 400], "Ti in a cycle": [0, 0, 0, 0, 0, 0, 0], "Si in a cycle": [0, 0, 0, 0, 0, 0, 0], "Ti from the precursor alone, with no sink for its carbon": [0, 0, 0, 0, 0, 0, 0], "Ti from the precursor alone, if its residues can form solids, and its carbon graphite, with no barrier": [0, 0, 0, 0, 0, 0, 0.017], "still_changing_in_the_last_cycle": "175 and 325 °C", "C left in broken ligands by its first dose": [7.5, 7.2, 7.1, 6.8, 6.6, 11], "at_400_°C_where_the_cycles_give_no_growth": {"left_on_each_nm2": {"Si*": 20, "cyclo[CCCCHCH]*": 3.4, "C*": 0.89}}}, "r²SCAN+rVV10": {"°C": [100, 150, 200, 250, 300, 350, 400], "Ti in a cycle": [0, 0, 0.0099, 0, 0, 0, 0], "Si in a cycle": [0, 0.024, 0.02, 0, 0, 0, 0], "Ti from the precursor alone, with no sink for its carbon": [0, 0, 0, 0, 0, 0, 0], "Ti from the precursor alone, if its residues can form solids, and its carbon graphite, with no barrier": [0, 0, 0, 0, 0, 0, 0], "still_changing_in_the_last_cycle": "175 to 250 °C", "C left in broken ligands by its first dose": [7.5, 7.0, 7.1, 7.2, 6.2, 6.4, 11], "at_400_°C_where_the_cycles_give_no_growth": {"most_limiting_step": "The face is still slowly filling with C, of which the doses remove less than they bring."}}, "optB88-vdW": {"outcomes": {"50 to 75 °C": "no growth of Ti5Si3", "100 °C": "no growth of Ti5Si3, with solid TiH2 favoured", "125 to 175 °C": "no growth of Ti5Si3", "200 to 650 °C": "no growth of Ti5Si3, with solid SiC favoured"}, "°C": [100, 150, 200, 250, 300, 350, 400], "Ti in a cycle": [0, 0, 0, 0, 0, 0, 0], "Si in a cycle": [0, 0, 0, 0.007, 0, 0, 0], "Ti from the precursor alone, with no sink for its carbon": [0, 0, 0, 0, 0, 0, 0], "Ti from the precursor alone, if its residues can form solids, and its carbon graphite, with no barrier": [0, 0, 0, 0, 0, 0, 0], "still_changing_in_the_last_cycle": "125 °C", "C left in broken ligands by its first dose": [7.5, 7.1, 7.2, 7.0, 6.6, 8.5, 20], "at_400_°C_where_the_cycles_give_no_growth": {"left_on_each_nm2": {"cyclo[CCCCHCH]*": 3.8, "C*": 0.42}}}, "RPBE": {"outcomes": {"50 to 250 °C": "no growth of Ti5Si3", "275 to 650 °C": "no growth of Ti5Si3, with solid SiC favoured"}, "°C": [100, 150, 200, 250, 300, 350, 400], "Ti in a cycle": [0, 0, 0, 0, 0, 0, 0], "Si in a cycle": [0, 0.027, 0.0095, 0, 0, 0, 0], "Ti from the precursor alone, with no sink for its carbon": [0, 0, 0, 0, 0, 0, 0], "Ti from the precursor alone, if its residues can form solids, and its carbon graphite, with no barrier": [0, 0, 0, 0, 0, 0, 0], "still_changing_in_the_last_cycle": "125 to 200 °C", "C left in broken ligands by its first dose": [5.3, 5.4, 5.5, 6.2, 8.5, 11, 11], "at_400_°C_where_the_cycles_give_no_growth": {"left_on_each_nm2": {"Si*": 17, "C*": 1.7, "cyclo[CCCCHCH]*": 1.3}}}, "rev-vdW-DF2, if every adsorbate crowds every other": {"50 to 150 °C": "no growth of Ti5Si3, with solid TiH2 favoured", "175 to 300 °C": "no growth of Ti5Si3", "325 to 400 °C": "no growth of Ti5Si3, with solid SiC favoured", "425 to 450 °C": "no growth of Ti5Si3", "475 to 650 °C": "no growth of Ti5Si3, with solid SiC favoured"}, "rev-vdW-DF2, if a metal atom can join or leave the film with one halogen, as at a kink": {"50 to 150 °C": "no growth of Ti5Si3", "175 to 650 °C": "no growth of Ti5Si3, with solid SiC favoured"}}, "one_simulated_cycle": {"about": "Cycle 100 of rev-vdW-DF2's simulation at 400 °C, on each nm². Only the largest amounts are given.", "doses": [{"dose": "TiCpCl3", "gases_given_off_less_taken_up": {}, "left_after_its_purge": {"Si*": 20, "cyclo[CCCCHCH]*": 3.4, "H*": 2.1, "C*": 0.89, "CHCHC*": 0.52, "C2*": 0.079}, "change_in_solids": {}}, {"dose": "SiH3Cl", "gases_given_off_less_taken_up": {}, "left_after_its_purge": {"Si*": 20, "cyclo[CCCCHCH]*": 3.4, "H*": 2.1, "C*": 0.89, "CHCHC*": 0.52, "C2*": 0.079}, "change_in_solids": {}}]}, "simulated_window_up_to_400_°C": {"rev-vdW-DF2": "none", "r²SCAN+rVV10": "none", "optB88-vdW": "none", "RPBE": "none", "agreement": "No functional has one.", "rev-vdW-DF2, if every adsorbate crowds every other": "none", "rev-vdW-DF2, if a metal atom can join or leave the film with one halogen, as at a kink": "none"}}